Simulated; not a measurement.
{"formula": "Ta6VAl", "space_group": "Pm-3", "property": "relaxed structure and formation energy", "method": {"name": "r²SCAN", "program": "dft", "known_error": "On magnetic metals in our tests, it missed measured formation enthalpies by 0.08 eV per atom and volumes by 2% on average. Its competing phases and elements may have used any of our builds. Put on one zero, their energies agreed within 0.13 meV per atom in nine of ten, but about one magnetic run in fifty ended in another state."}, "notes": ["A learned potential took the relaxation's first steps, and DFT finished it. No distortion of lower symmetry was looked for, except any that an order of spins or orbitals brings, so the crystal may be unstable against one.", "The values with spin–orbit coupling rest on a further run, with no atom moved and the spins started along c. All the others leave it out.", "The hull is built from a list of measured and predicted phases of these elements, in the same method. Most of those were relaxed by a learned potential and then loosely by DFT, which in a few left the potential's cell as it was.", "In our tests the cohesive energies of 22 transition metals missed by 0.4 eV per atom on average, and a compound carries its elements' errors in proportion.", "The states at the Fermi level are averaged over about 0.1 eV.", "The formation energy is relative to bcc Ta, bcc V and fcc Al.", "Our list of phases has no other structure of this formula, so none was compared.", "r²SCAN can give a metal moments that are too large, or that the real one lacks, and can choose the wrong order."], "values": {"formation_energy_eV_per_atom": -0.089, "energy_above_hull_meV_per_atom": 57, "cohesive_energy_eV_per_atom": 7.09, "band_gap_eV": 0.0, "states_at_fermi_level_per_eV_per_atom": 0.93, "unenhanced_sommerfeld_coefficient_mJ_per_K2_per_mol_of_atoms": 2.19, "density_g_per_cm3": 13.98, "volume_Å3_per_atom": 17.28, "magnetic_order": "ferromagnetic", "kind_of_order_is_decided_in_this_method": true, "net_moment_μB_per_formula_unit": 1.3, "formation_energy_with_spin_orbit_eV_per_atom": -0.09, "band_gap_with_spin_orbit_eV": 0.0, "states_at_fermi_level_with_spin_orbit_per_eV_per_atom": 0.88, "dimensions_of_bonding": 3, "is_polar": false, "nearest_neighbours_Å": {"Ta–Ta": 2.55, "Ta–V": 2.88, "Ta–Al": 2.9}, "neighbours": {"Ta": "10 Ta (1 at 2.55, 1 at 2.62 and 8 at 3.17 Å), 2 V at 2.88 Å and 2 Al at 2.90 Å", "V": "12 Ta at 2.88 Å [icosahedron]", "Al": "12 Ta at 2.90 Å [icosahedron]"}, "lowest_mixture_of_other_formulas": [{"formula": "Ta7Al", "space_group": "F4_132", "share_of_atoms": 0.7, "formation_energy_eV_per_atom": -0.124, "structure_is_from": "our own calculations"}, {"formula": "TaV2", "space_group": "P6_3/mmc", "share_of_atoms": 0.188, "formation_energy_eV_per_atom": -0.136, "structure_is_by_analogy": true}, {"formula": "Ta2Al", "space_group": "P4_2/mnm", "share_of_atoms": 0.113, "formation_energy_eV_per_atom": -0.302, "structure_is_from": "the Materials Project"}], "energy_above_that_mixture_meV_per_atom": 57}, "structure": {"cell": {"a": 5.17}, "sites": [["Ta", "6f", 0.247, 0, 0.5], ["V", "1a", 0, 0, 0], ["Al", "1b", 0.5, 0.5, 0.5]], "relaxed_in": "r²SCAN", "before_relaxation": {"source": "a calculated one from the Alexandria database", "space_group": "Pm-3", "cell": {"a": 5.191}, "sites": [["Ta", "6f", 0.2472, 0, 0.5], ["V", "1a", 0, 0, 0], ["Al", "1b", 0.5, 0.5, 0.5]]}}, "notes_on_the_results": {"notes": ["The TaV₂ in the mixture lies 15 meV per atom below a measured form, which is in space group Fd-3m (COD 1527465)."]}, "run_times": {"relaxation_and_ground_state": ["The learned potential PET-OMat, first guess at the structure, which DFT may not use (8 atoms): 7 s on 4 vCPUs (AMD EPYC).", "r²SCAN single point, 7 runs: from 6 s (8 atoms, 5×5×5 k-mesh, spin-polarised) to 24 s (8 atoms, 1,024 k-points, spin-polarised) on 4 vCPUs (AMD EPYC), summing to 88 s.", "r²SCAN single point, 5 runs (spin-polarised): from 10 s (16 atoms, 128 k-points, light settings) to 63 s (32 atoms, 256 k-points) on 16 vCPUs (AMD EPYC), summing to 2.4 min.", "r²SCAN relaxation, 3 runs (spin-polarised, 4 steps): from 11 s (8 atoms, 250 k-points) to 40 s (32 atoms, 81 k-points) on 16 vCPUs (AMD EPYC), summing to 87 s.", "r²SCAN single point with band energies (8 atoms, 1,024 k-points, bands at 100 k-points, spin-polarised): 15 s on 16 vCPUs (AMD EPYC).", "r²SCAN single point with density of states (8 atoms, 128 k-points, 1,024-point k-mesh for the density of states, spin-polarised): 15 s on 4 vCPUs (AMD EPYC).", "r²SCAN+SOC single point with density of states (8 atoms, 128 k-points, 1,024-point k-mesh for the density of states): 31 s on 16 vCPUs (AMD EPYC).", "Together these used 81 vCPU-minutes."]}}